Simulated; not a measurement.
{"formula": "PbSeO4", "space_group": "P2_1/c", "property": "effective masses", "method": {"name": "r²SCAN without spin–orbit coupling or phonons, as the bare bands' conductivity masses, averaged over each edge's carriers at 300 K", "program": "The DFT code and BoltzTraP2 26.3.1", "known_error": "Without spin–orbit coupling, masses in compounds of Tl, Pb, Bi, Po or At can be far off, and in our tests on two lead chalcogenides were about four times the measured ones or more."}, "notes": ["A carrier's mass is the harmonic mean over directions.", "The distance to the next band is the least at one k-point, among the states within 0.1 eV of the edge.", "Spin–orbit coupling on its heavy atoms can change the masses markedly.", "Coordinates of k are in the reciprocal axes of the conventional cell.", "The remaining notes are on the crystal's structure and ground state.", "The gap in r²SCAN is typically 20 to 30% too narrow, by our tests.", "With spin–orbit coupling a gap in r²SCAN is usually too narrow, so it needn't be nearer the real one than the gap without."], "values": {"electron_mass_mₑ": 0.66, "electron_masses_by_direction_mₑ": {"along b": 0.46, "along c": 0.73, "normal to the bc plane": 1.0}, "electron_density_of_states_mass_mₑ": 1.1, "effective_density_of_conduction_states_at_300_K_per_cm3": 2.8e+19, "conduction_bottom_at": "zone-boundary point k = (0.5, 0.5, 0)", "distance_to_the_next_conduction_band_eV": 0.0, "hole_mass_mₑ": 2.9, "hole_masses_by_direction_mₑ": {"at 13° from c": 1.4, "along b": 4.8, "at 13° from the normal to the bc plane": 11}, "hole_density_of_states_mass_mₑ": 5.8, "effective_density_of_valence_states_at_300_K_per_cm3": 3.5e+20, "valence_top_at": "zone-boundary point k = (0.5, 0, 0)", "distance_to_the_next_valence_band_eV": 0.01}, "structure": {"cell": {"a": 6.972, "b": 7.429, "c": 8.79, "beta": 127.31}, "sites": [["Pb", "4e", 0.1887, 0.1474, 0.285], ["Se", "4e", 0.3147, 0.6639, 0.1957], ["O", "4e", 0.136, 0.6582, 0.6193], ["O", "4e", 0.1883, 0.5039, 0.2359], ["O", "4e", 0.3462, 0.609, 0.0285], ["O", "4e", 0.4063, 0.207, 0.1178]], "relaxed_in": "r²SCAN", "starting_structure": "a measured one from the Crystallography Open Database"}, "ground_state": {"method": "r²SCAN", "program": "dft", "energy_above_hull_meV_per_atom": 0, "magnetic_order": "none"}, "notes_on_the_results": {"notes": ["Two bands meet at the conduction bottom."]}, "run_times": {"this_property": ["r²SCAN single point with band energies, 6 runs (24 atoms, 30 k-points): from 10 s (bands at 50 k-points) to 34 s (bands at 320 k-points) on 16 vCPUs (AMD EPYC), summing to 2.6 min.", "r²SCAN single point with band energies (24 atoms, 30 k-points, bands at 1 k-point): 17 s on 4 vCPUs (AMD EPYC).", "BoltzTraP2, band interpolation and Boltzmann transport (24 atoms, 7 bands, 707 irreducible k-points): 21 s on 4 vCPUs (Intel Xeon).", "Together these used 44 vCPU-minutes."]}}